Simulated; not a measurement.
{"formula": "Rb2KPuBr6", "space_group": "P2_1/c", "property": "refractive index and optical absorption", "method": {"name": "r²SCAN+rVV10 by independent particles, moved to HSE06's gap, without excitons, local fields, phonons or spin–orbit coupling", "program": "dft", "known_error": "We have no test on magnets, and in our tests on 54 other crystals with direct gaps over 1.2 eV, it missed the refractive index measured below the gap by 3% on average."}, "notes": ["Spin–orbit coupling, which is left out, splits a partly filled f shell, and may change the gap and this spectrum markedly.", "The onsets share the error of HSE06's gap. We have no test on such magnets, and in our tests on four magnetic dioxides of actinides HSE06 missed the measured gap by 0.3 eV on average.", "Coordinates of k are in the reciprocal axes of the conventional cell.", "The remaining notes are on the crystal's structure and ground state.", "A partly filled 5f shell has several states in r²SCAN, and a calculation can end in one that is up to 0.1 eV per atom above the lowest, with another gap and another ranking of the magnetic orders.", "r²SCAN puts the filled 5f levels of plutonium too high and the empty ones too low, so the real gap may be much wider than r²SCAN's, as it was by 1.5 to 2 eV in our tests of three dioxides.", "With spin–orbit coupling a gap in r²SCAN+rVV10 is usually too narrow, so it needn't be nearer the real one than the gap without.", "r²SCAN+rVV10 can choose the wrong magnetic order, or give one to a crystal that really has none."], "caution": "Some of these results are doubtful; see the notes after them.", "structure": {"cell": {"a": 7.684, "b": 8.566, "c": 13.537, "beta": 123.04}, "sites": [["Rb", "4e", 0.2115, 0.0907, 0.7494], ["K", "2a", 0, 0, 0], ["Pu", "2d", 0.5, 0, 0.5], ["Br", "4e", 0.14, 0.1735, 0.4479], ["Br", "4e", 0.2758, 0.7077, 0.4383], ["Br", "4e", 0.3829, 0.0392, 0.2619]], "relaxed_in": "r²SCAN+rVV10", "starting_structure": "a calculated one from the Alexandria database"}, "values": {"refractive_index_at_long_wavelengths": 1.64, "electronic_permittivity": 2.69, "refractive_index_at_589_nm": 1.66, "birefringence_at_long_wavelengths": 0.009, "birefringence_at_589_nm": 0.01, "abbe_number": 46, "onset_of_direct_absorption_at_1_per_μm_eV": 5.52, "onset_above_band_gap_eV": 1.95, "onset_of_direct_absorption_at_10_per_μm_eV": 5.6, "direct_absorption_at_589_nm_per_μm": 0, "efficiency_of_an_ideal_solar_cell_0.5_μm_thick_by_direct_absorption_percent": 0.1}, "ground_state": {"method": "r²SCAN+rVV10", "program": "dft", "energy_above_hull_meV_per_atom": 27, "magnetic_order": "ferromagnetic", "kind_of_order_is_decided_in_this_method": false}, "notes_on_the_results": {"notes": ["Every transition is moved up by 2.46 eV, which makes the least direct gap 3.59 eV, as in HSE06. That is also its band gap, to within 0.02 eV.", "The transition across r²SCAN+rVV10's least direct gap, at the zone-boundary point k = (0.5, 0, 0), is forbidden or nearly so: its Kane energy 2|p|²/m is under 0.01 eV. No transition at that point up to 3.0 eV higher has a mean Kane energy of 1 eV.", "Direct absorption that is under 1 per μm, but can still matter in a thick piece, begins at the least direct gap of 3.59 eV.", "The polarisations' onsets lie close together: their spread, from where one reaches 1 per μm to where all do, is 0.07 eV.", "Up to 11 eV, the mean ε₂, smoothed by 0.1 eV, has 7 peaks, of which the lowest in energy and the most prominent are 0.45 at 5.7 eV, 0.96 at 6.2 eV, 2.9 at 8.4 eV and 3.2 at 9.1 eV.", "The shift exceeds the gap that it corrects, so the strength of the absorption near the edge is uncertain. Where that absorption is strong, the index is uncertain too, even at long wavelengths. In a magnet one shift for all transitions is crude, and those within an ion's own shell, which colour many such crystals, are missing. With Pu, spin–orbit coupling could lower the edge by anything from almost nothing to about 1.2 eV, and no value from this spectrum is corrected for that. If p, d or f levels of Pu form a band edge, spin–orbit coupling mixes them, which can brighten a weak or forbidden transition, though not one that parity forbids. r²SCAN+rVV10 misplaces the f levels of Pu, so the transitions from or to them are unreliable.", "The remaining notes are on the crystal's structure and ground state.", "The ground state's moments on plutonium are the spins alone, without the orbital moments that spin–orbit coupling brings. The real moments on plutonium, and their order, may be quite different, or they may vanish.", "The magnetic order is undecided, since the lowest states are too close to rank with confidence."]}, "run_times": {"this_property": ["HSE06 single point with band energies, 2 runs (20 atoms, 12 k-points, bands at 7 k-points, spin-polarised): 11 to 12 min each on 32 vCPUs (Intel Xeon).", "PBEsol+U single point, 2 runs (20 atoms, 4 k-points, spin-polarised): 22 s to 1.8 min each on 4 vCPUs (Intel Xeon).", "PBEsol+U search for the lowest filling of the orbitals (20 atoms, 4 k-points, spin-polarised, light settings): 5.1 min on 4 vCPUs (Intel Xeon).", "r²SCAN+rVV10 single point with independent-particle optics, 2 runs (20 atoms, 64 k-points, spin-polarised): 6.6 min (1 k-point for the optics, 59 empty bands) and 49 min (150 empty bands, k·p interpolation between the k-points) on 16 vCPUs (Intel Xeon).", "Together these used 28 vCPU-hours."]}}